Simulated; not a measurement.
{"formula": "NaAgSrBr4", "space_group": "Imma", "property": "electric field gradients and quadrupole couplings", "method": {"name": "r²SCAN+rVV10", "program": "dft", "known_error": "In our tests on 74 crystals, 83 quadrupole couplings of various elements lay typically 10% from the measured ones, and within 25% four times in five, though small ones can be far off."}, "notes": ["The gradients are for atoms at rest. Vzz is the tensor's principal value of largest size. A coupling is the size of eQVzz/h, for the isotope's tabulated quadrupole moment Q (Stone, IAEA, INDC(NDS)-0833, 2021). A site's number counts its element's sites in the structure's order.", "The remaining notes are on the crystal's structure and ground state.", "r²SCAN+rVV10 puts Cu's and Ag's filled d levels too high, so such a compound's gap is typically 1 to 2 eV too narrow, and can close."], "caution": "Some of these results are doubtful; see the notes after them.", "values": {"sites": {"Na": {"Vzz_1e21_V_per_m2": 0.25, "asymmetry": 0.36, "isotope": "23Na", "quadrupole_coupling_size_MHz": 0.64, "highest_NQR_line_MHz": 0.327}, "Ag": {"Vzz_1e21_V_per_m2": -5.4, "asymmetry": 0.28}, "Sr": {"Vzz_1e21_V_per_m2": 1.44, "asymmetry": 0.81, "isotope": "87Sr", "quadrupole_coupling_size_MHz": 10.6, "highest_NQR_line_MHz": 1.67}, "Br1": {"Vzz_1e21_V_per_m2": 15.3, "asymmetry": 0.15, "Vzz_axis": "towards a neighbouring Ag", "isotope": "79Br", "quadrupole_coupling_size_MHz": 114, "highest_NQR_line_MHz": 57.4}, "Br2": {"Vzz_1e21_V_per_m2": 9.85, "asymmetry": 0.3, "Vzz_axis": "towards a neighbouring Ag", "isotope": "79Br", "quadrupole_coupling_size_MHz": 73.5, "highest_NQR_line_MHz": 37.3}}}, "structure": {"cell": {"a": 8.319, "b": 8.963, "c": 11.805}, "sites": [["Na", "4c", 0.25, 0.25, 0.25], ["Ag", "4e", 0, 0.25, 0.6552], ["Sr", "4a", 0, 0, 0], ["Br", "8h", 0, 0.0206, 0.2547], ["Br", "8i", 0.2467, 0.25, -0.0009]], "relaxed_in": "r²SCAN+rVV10", "starting_structure": "a calculated one from the Alexandria database"}, "ground_state": {"method": "r²SCAN+rVV10", "program": "dft", "energy_above_hull_meV_per_atom": 58, "magnetic_order": "none"}, "notes_on_the_results": {"notes": ["By Löwdin's projections, Br1's p orbital along the axis of Vzz holds 1.80 electrons, and the two across it 1.89 each on average; Br2's p orbital along the axis of Vzz holds 1.81 electrons, and the two across it 1.86 each on average. These counts move charge from anions to cations, so they compare only between sites with like neighbours, and to about 0.03 electron. In our tests an imbalance of under 0.2 electron followed the gradient poorly.", "Where the asymmetry is near 1, Vzz's sign and axis say little."]}, "run_times": {"this_property": ["r²SCAN+rVV10 single point with electric field gradients (14 atoms, 108 k-points): 13 s on 16 vCPUs (Intel Xeon).", "r²SCAN+rVV10 single point (14 atoms, 108 k-points): 15 s on 16 vCPUs (Intel Xeon).", "Together these used 7.5 vCPU-minutes."]}}